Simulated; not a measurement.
{"property": "core-level binding energies and their shifts (XPS)", "surface": "hydroxylated monoclinic HfO₂(-111), with 2.3 terminal OH and 2.3 bridging OH per nm²", "species": "SiCl4 (silicon tetrachloride), adsorbed whole. 2 of its Cl are each bonded to 1 Hf of the surface; its Si is bonded to 1 O of the surface. It accepts 1 hydrogen bond.", "structure_from": "r²SCAN+rVV10 in our DFT code relaxed it, after a search with a learned potential. It's a structure in which the adsorbate stays whole, but not the lowest. In that functional it lies at -1.32 eV from the clean slab and the free adsorbate.", "series": ["Core levels after adsorption of the chlorosilanes on hydroxylated monoclinic HfO₂(-111), with 2.3 terminal OH and 2.3 bridging OH per nm², changing the number of Cl", "Core levels after adsorption of the methylchlorosilanes on hydroxylated monoclinic HfO₂(-111), with 2.3 terminal OH and 2.3 bridging OH per nm², changing the number of Cl", "Core levels after adsorption of the compounds SiX4 on hydroxylated monoclinic HfO₂(-111), with 2.3 terminal OH and 2.3 bridging OH per nm², changing the ligands", "Core levels after adsorption of the compounds MCl4 on hydroxylated monoclinic HfO₂(-111), with 2.3 terminal OH and 2.3 bridging OH per nm², changing the central atom M", "Core levels after adsorption of SiCl4 on hydroxylated crystalline oxides, changing the oxide", "Core levels after adsorption of SiCl4 on hydroxylated HfO₂, changing its form and face", "Core levels after adsorption of SiCl4 on the metals, nitrides and oxides that meet in selective deposition, changing the surface", "Core levels after adsorption of SiCl4 on monoclinic HfO₂(-111), changing how the surface is ended"], "slab": "The slab was cut from the bulk crystal, with 3 trilayers, of which the lowest is held. Water was split on it, at places that were sought with the learned potential PET-MAD and ranked in r²SCAN+rVV10. Its back has the same ending, which is held too. Here its cell has 12 H, 78 O, 36 Hf, Si and 4 Cl in all, on 1.31 nm², which makes 0.76 of the added species per nm². A terminal OH can lean over to bridge two Hf at almost no change of energy, so an adsorbate can move it. On the like face of ZrO₂ every OH is bridging.", "definition": "A binding energy is the energy that takes one electron out of that atom's core shell, with the other electrons relaxed and the nuclei held, as in the main line of an X-ray photoelectron spectrum (XPS). It counts from the clean face's vacuum level, with the substrate's own lines held where they are on the clean face, as spectra are aligned in practice. A measured spectrum counts from the sample's Fermi level, and so lies several eV lower, so it's the distances between the lines here, the substrate's included, that compare with one. A shift is this line less the other, so that a positive one is a higher binding energy. Its initial-state part is the change in the depth of the shell's Kohn–Sham level without a hole, and its final-state part is the rest, which is negative where the hole is better screened. Satellites, multiplets and vibrations are left out.", "method": "Plane-wave PAW DFT in VASP 6.6.1, in r²SCAN, HSE06 and PBEsol, all on that one structure, with a cutoff of 450 eV, real-space projectors, Gaussian smearing of 0.05 eV, the Γ point, and the Coulomb kernel cut off across the vacuum. The PAW files are H, O, Hf_sv_GW, Si_GW and Cl_GW. Each energy is the difference of two self-consistent total energies, with and without the hole (ΔSCF). The hole is spherical and has no spin, and the rest of the core is frozen. The runs have no spin. The electron leaves the slab. Our own classical correction turns the thin slab, with a hole in every cell, into a thick solid with one hole. It treats the hole as a charge in a layered dielectric (after Komsa and Pasquarello, Phys. Rev. Lett. 110, 095505, 2013), whose permittivity is the slab's own answer to a field in r²SCAN. With a hole the bands' fillings are held, with few or no empty bands, so VASP's warnings of too few bands and of their order are expected. The energy is minimised until a step gains under 3 meV, or for at most 16 steps (twice, if those still gain over 30), in PBEsol from the ground state's orbitals, and then in each other functional from the last one's. That aims at the state which grows out of the ground state, though where the hole pulls an empty level down, electrons can drift into it. Charges are Bader's, from critic2, and count the hole's own. They're only a rough guide to a shift, since a hole makes its atom's basin swell, and the border between two atoms of one element moves easily. So a species' gain of Bader electrons overstates what the hole draws from the slab, most of all where its atom is bonded to the surface. A bond here is a distance within about 0.4 Å of the sum of two covalent radii.", "scale": "The calculation gives only differences, so each functional is made to match one measured line of each element, which no shift depends on: Si 2p3/2 at 107.1 eV in SiH4 gas (our estimate from the 107.3 eV that Ozaki et al., 2016 give for Si 2p, which we take for the doublet's centre); Cl 2p3/2 at 207.39 eV in HCl gas (as given by Beach, 1985); Hf 4f7/2 at 14.2 eV from the Fermi level in hafnium (as given by the X-Ray Data Booklet), with HSE06 made to match r²SCAN on HfCl4 gas instead; O 1s at 539.9 eV in H2O gas (as given by Ozaki et al., 2016). ", "known_errors": "Our lab check was on OH, water and small molecules on oxides, half of them on TiO₂. r²SCAN missed 14 measured shifts between two lines of one element in one sample by 0.30 eV on average, or 11% of their mean size (HSE06 by 0.31 eV and PBEsol by 0.29 eV), and by 1.1 at most, and had the right sign in 14 of the 14 of 0.2 eV or more. It missed 4 distances between lines of unlike elements by 0.34 eV on average, or 0.16% (HSE06 by 0.26 eV and PBEsol by 0.53 eV), and by 0.5 at most. That met our own marks. It had no case like this one, with such a species on this sort of substrate, so these values' errors may be larger. A transition metal's own line in a compound is less sure: r²SCAN missed 6 measured shifts of Ti, Cr, Fe and Co between gases by 0.45 eV on average, or 18% (HSE06 by 0.30 eV). The scale of Hf is set in a metallic crystal, and carries over to other materials less well. On such scales r²SCAN's binding energies of gases were off from measurements by -0.1 to +0.1 eV for Sn, -1.2 to -0.3 eV for Ti, -1.1 to -0.3 eV for Cr, +0.3 to +0.4 eV for Fe and +0.2 to +0.9 eV for Co (at most 0.3%), and no other element was tested. A distance between such a line and another element's has that error too, and shifts between like compounds should be surer. On the molecules by which we chose the PAW files, r²SCAN's shifts differed on average from those of all-electron PySCF, whose whole core relaxes, by 0.18 eV for Si (7%; 6 molecules; 0.11 eV in the final-state part alone), 0.09 eV for Cl (3%; 7 molecules; 0.03 eV in the final-state part alone), 0.04 eV for Hf (2%; 3 molecules; 0.25 eV in the final-state part alone) and 0.03 eV for O (2%; 8 molecules; 0.05 eV in the final-state part alone). In tests on a few insulators and semiconductors, a line moved by 0.03 eV on average and 0.16 at most with the holes twice as far apart, at the same coverage (21 holes, in PBEsol); by 0.03 eV on average and 0.10 at most with a thicker slab (9 holes, in PBEsol); by 0.01 eV on average and 0.08 at most with a finer k-mesh (15 holes, in PBEsol); by 0.03 eV on average and 0.13 at most with a cutoff of 600 eV and exact projectors (9 holes, in r²SCAN). Between our thin slabs of one compound, the distance of the substrate's own lines from each other varies by up to about 0.4 eV (0.7 in SrTiO₃). No shift of a surface species from a free molecule was checked against measurements, and such a one also has the error of the face's vacuum level. The lines are for this coverage, and include the field of the species in the other cells. In three PBEsol tests outside metals, a quarter of the coverage moved a line by 0.14 to 0.37 eV, or 14 to 27% of the species' change to the vacuum level. A line also depends on its structure: bonds 0.02 Å shorter moved one molecule's Hf 4f by 0.22 eV.", "substrate": {"about": "Its own lines are of a hole on one atom near the clean slab's middle, which is only 5 Å under its outermost atoms, moved by their initial-state shifts to the mean of that element's atoms there.", "binding_energy_eV": {"Hf 4f7/2": {"r²SCAN": 21.33, "HSE06": 21.31, "PBEsol": 20.97}, "O 1s": {"r²SCAN": 535.2, "HSE06": 535.2, "PBEsol": 535.35}}, "standard_deviation_of_those_atoms'_levels_in_r²SCAN_eV": {"Hf": 0.05, "O": 0.21}, "electronic_permittivity_in_the_slab's_middle_in_r²SCAN": 4.5, "change_of_the_vacuum_level_from_the_clean_face's_in_r²SCAN_eV": 0.51}, "lines": [{"line": "Si 2p3/2", "atom": "Si1", "which_is": "Si in SiCl4, bonded to 4 Cl, and to O of the surface", "atoms_like_it_with_itself": 1, "bond_lengths_ang": {"Cl": [2.04, 2.14, 2.2, 2.26], "surface O": [1.7]}, "height_over_the_clean_face's_outermost_heavy_atom_ang": 1.5, "binding_energy_eV": {"r²SCAN": 108.86, "HSE06": 108.98, "PBEsol": 108.58}, "shifts": [{"from": "free SiCl4's Si bonded to 4 Cl", "eV": {"r²SCAN": -1.34, "HSE06": -1.3, "PBEsol": -1.4}, "initial-state_part_in_r²SCAN_eV": -0.11, "final-state_part_in_r²SCAN_eV": -1.23}], "in_r²SCAN": {"bader_charge_without_and_with_the_hole_e": [2.94, 2.33], "species'_gain_of_bader_electrons_with_the_hole": 0.29, "correction_for_the_hole's_images_already_included_eV": 2.8}}, {"line": "Cl 2p3/2", "atom": "Cl2", "which_is": "Cl in SiCl4, bonded to Si, and to Hf of the surface", "atoms_like_it_with_itself": 1, "bond_lengths_ang": {"Si": [2.26], "surface Hf": [2.7]}, "height_over_the_clean_face's_outermost_heavy_atom_ang": 0.8, "binding_energy_eV": {"r²SCAN": 204.16, "HSE06": 204.16, "PBEsol": 204.16}, "shifts": [{"from": "free SiCl4's Cl bonded to Si", "eV": {"r²SCAN": -2.56, "HSE06": -2.56, "PBEsol": -2.54}, "initial-state_part_in_r²SCAN_eV": -1.04, "final-state_part_in_r²SCAN_eV": -1.52}], "in_r²SCAN": {"bader_charge_without_and_with_the_hole_e": [-0.72, 0.0], "species'_gain_of_bader_electrons_with_the_hole": 0.16, "correction_for_the_hole's_images_already_included_eV": 2.69}}, {"line": "Cl 2p3/2", "atom": "Cl3", "which_is": "Cl in SiCl4, bonded to Si, and to Hf of the surface", "atoms_like_it_with_itself": 1, "bond_lengths_ang": {"Si": [2.14], "surface Hf": [2.99]}, "height_over_the_clean_face's_outermost_heavy_atom_ang": 1.3, "binding_energy_eV": {"r²SCAN": 204.93, "HSE06": 204.94, "PBEsol": 204.88}, "shifts": [{"from": "free SiCl4's Cl bonded to Si", "eV": {"r²SCAN": -1.79, "HSE06": -1.77, "PBEsol": -1.82}, "initial-state_part_in_r²SCAN_eV": -0.34, "final-state_part_in_r²SCAN_eV": -1.45}], "in_r²SCAN": {"bader_charge_without_and_with_the_hole_e": [-0.72, -0.01], "species'_gain_of_bader_electrons_with_the_hole": 0.15, "correction_for_the_hole's_images_already_included_eV": 2.75}}, {"line": "Cl 2p3/2", "atom": "Cl4", "which_is": "Cl in SiCl4, bonded to Si", "atoms_like_it_with_itself": 1, "bond_lengths_ang": {"Si": [2.2]}, "hydrogen_bonds": ["accepted from O, 2.22 Å from the H"], "height_over_the_clean_face's_outermost_heavy_atom_ang": 2.0, "binding_energy_eV": {"r²SCAN": 204.21, "HSE06": 204.21, "PBEsol": 204.22}, "shifts": [{"from": "free SiCl4's Cl bonded to Si", "eV": {"r²SCAN": -2.51, "HSE06": -2.51, "PBEsol": -2.48}, "initial-state_part_in_r²SCAN_eV": -1.25, "final-state_part_in_r²SCAN_eV": -1.26}], "in_r²SCAN": {"bader_charge_without_and_with_the_hole_e": [-0.74, 0.01], "species'_gain_of_bader_electrons_with_the_hole": 0.14, "correction_for_the_hole's_images_already_included_eV": 2.85}}, {"line": "Cl 2p3/2", "atom": "Cl5", "which_is": "Cl in SiCl4, bonded to Si", "atoms_like_it_with_itself": 1, "bond_lengths_ang": {"Si": [2.04]}, "height_over_the_clean_face's_outermost_heavy_atom_ang": 3.3, "binding_energy_eV": {"r²SCAN": 204.88, "HSE06": 204.9, "PBEsol": 204.85}, "shifts": [{"from": "free SiCl4's Cl bonded to Si", "eV": {"r²SCAN": -1.83, "HSE06": -1.82, "PBEsol": -1.84}, "initial-state_part_in_r²SCAN_eV": -0.79, "final-state_part_in_r²SCAN_eV": -1.04}], "in_r²SCAN": {"bader_charge_without_and_with_the_hole_e": [-0.72, 0.04], "species'_gain_of_bader_electrons_with_the_hole": 0.14, "correction_for_the_hole's_images_already_included_eV": 2.98}}, {"line": "Hf 4f7/2", "atom": "Hf6", "which_is": "surface Hf bonded to 6 O, and to Cl of the species", "atoms_like_it_with_itself": 2, "bond_lengths_ang": {"O": [2.04, 2.11, 2.12, 2.14, 2.17, 2.26], "species Cl": [2.7]}, "height_over_the_clean_face's_outermost_heavy_atom_ang": -1.8, "binding_energy_eV": {"r²SCAN": 21.39, "HSE06": 21.38, "PBEsol": 21.02}, "shifts": [{"from": "the substrate's own line", "eV": {"r²SCAN": 0.06, "HSE06": 0.07, "PBEsol": 0.05}, "initial-state_part_in_r²SCAN_eV": 0.05, "final-state_part_in_r²SCAN_eV": 0.01}], "in_r²SCAN": {"bader_charge_without_and_with_the_hole_e": [2.64, 2.77], "range_of_the_like_atoms'_initial-state_shifts_from_this_one_eV": [0.0, 0.24], "correction_for_the_hole's_images_already_included_eV": 2.37}}, {"line": "O 1s", "atom": "O7", "which_is": "surface O bonded to H and Hf, and to Si of the species", "atoms_like_it_with_itself": 1, "bond_lengths_ang": {"H": [0.98], "Hf": [2.32], "species Si": [1.7]}, "height_over_the_clean_face's_outermost_heavy_atom_ang": 0.3, "binding_energy_eV": {"r²SCAN": 538.26, "HSE06": 538.26, "PBEsol": 538.17}, "shifts": [{"from": "the substrate's own line", "eV": {"r²SCAN": 3.06, "HSE06": 3.07, "PBEsol": 2.82}, "initial-state_part_in_r²SCAN_eV": 1.85, "final-state_part_in_r²SCAN_eV": 1.21}], "in_r²SCAN": {"bader_charge_without_and_with_the_hole_e": [-1.46, null], "correction_for_the_hole's_images_already_included_eV": 2.65}}], "agreement_of_the_functionals": {"shifts_whose_sign_they_agree_on": 6, "shifts_whose_sign_they_disagree_on": 0, "other_shifts_within_0.1_eV_of_zero_in_one_or_more": 1, "their_mean_span": "0.07 eV, or 4% of the shifts' mean size"}, "clean_face's_top_atoms'_binding_energies_in_r²SCAN_eV": ["O bonded to H and Hf, 0.0 Å deep: 535.96", "Hf bonded to 7 O, 1.9 Å deep: 21.28", "Hf bonded to 7 O, 2.2 Å deep: 21.59", "O bonded to H and 2 Hf, 0.6 Å deep: 536.22", "O bonded to 3 Hf, 1.3 Å deep: 534.75", "O bonded to 3 Hf, 1.2 Å deep: 535.15", "Hf bonded to 6 O, 1.9 Å deep: 21.52", "O bonded to 4 Hf, 2.8 Å deep: 535.51", "O bonded to 3 Hf, 2.0 Å deep: 534.75", "O bonded to 3 Hf, 1.7 Å deep: 535.11", "O bonded to 3 Hf, 3.2 Å deep: 535.19"], "structure": {"about": "In Å, with z along the outward normal. The atoms with lines are numbered, and the rest of the species and the slab's nearest atoms follow.", "cell_ang": [[11.87, 0.0, 0.0], [-4.945, 11.033, 0.0], [0.0, 0.0, 25.0]], "atoms": ["Si1 0.00 0.00 0.00", "Cl2 -1.19 1.79 -0.69", "Cl3 -1.78 -1.16 -0.17", "Cl4 1.17 -1.80 0.49", "Cl5 0.28 0.86 1.83", "Hf6 -1.81 1.66 -3.32", "O7 1.13 0.36 -1.22", "H 1.98 -0.07 -1.04", "O -1.75 1.37 -5.33", "O -3.05 0.07 -2.71", "O 0.23 2.22 -3.40", "O -2.23 3.71 -2.87", "O -0.64 -0.17 -3.29", "H 0.13 -2.65 -1.28", "O -3.87 2.08 -4.12", "Hf 1.30 0.40 -3.53", "O 3.27 0.00 -2.74", "O -0.20 -2.66 -2.19", "Hf -1.94 -1.78 -3.09", "H -3.81 3.38 -0.93", "Hf -3.51 2.21 -6.21", "Hf -4.82 0.10 -3.72", "Hf -4.30 4.03 -3.43", "O 1.75 -1.58 -4.15"]}, "run_times": ["the ground state of a slab in VASP, in PBEsol and then r²SCAN and then HSE06, with its answer to a field (131 atoms): 2,501 s on 16 vCPUs (AMD EPYC).", "a core hole of a slab in VASP, in PBEsol and then r²SCAN and then HSE06, 7 runs (131 atoms): 1,695 to 3,587 s each on 16 vCPUs (AMD EPYC, Intel Xeon)."]}